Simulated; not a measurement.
{"subject": "Segregation of Al in place of Co to the coincidence interface of B20 CoSi(001) with Ti-terminated TiN(111)", "series": ["Guests in place of Co at the coincidence interface of B20 CoSi(001) with Ti-terminated TiN(111), in which the guest changes", "Al in place of Co at the interfaces of CoSi (B20), in which the other material or the faces that meet changes"], "method": "Plane-wave PAW r²SCAN, at a cutoff of 510 eV, with no spin–orbit coupling, zero-point energy or entropy. The periodic cell has 249 sites and one guest for every 1.15 nm² of the interface, 8.8 Å from its images. Its size is fixed, and its second interface, whose atoms are held, is 13.7 Å away across the CoSi. The learned potential PET-MAD proposed forms at the interface from 82 starts. r²SCAN relaxed 7 of those forms, mostly the likeliest to be lowest. The perfect crystal, in a cell of 128 sites, was searched likewise. Throughout, the perfect crystal included, the guest replaces one Co atom. It may prefer another sort of site, which isn't compared here. A guest beside a vacancy wasn't tried, and a large one may lie lower there. Nor was it tried on the sites of the TiN or inside that, where it may lie lower. Relaxations ran to 0.015 eV/Å, looser than the program's default, on 3 k-points with a Gaussian smearing of 0.25 eV. Each energy is a single point on 22 k-points, at a smearing of 0.15 eV, with a search for lower electronic states, extrapolated to no smearing. In those the program solves a few k-points and interpolates to the rest, which isn't its default, and the search's trials take a coarser mesh. The other cells' meshes are about as dense. The other methods are such single points on r²SCAN's lowest structures, scaled to their own volume of CoSi: PBEsol (480 eV, lengths × 1.0007) and RPBE (480 eV, lengths × 1.0174). Neighbours are an element's atoms up to 1.25 times as far as its nearest. A segregation energy is a form's energy less that of the guest's lowest form in the perfect crystal, so a negative one means that the interface binds it. The perfect crystal's lowest form was also relaxed in r²SCAN in a cell of 432 sites. That changes its lowest energy by -0.26 eV in r²SCAN, and the segregation energies count from there. PBEsol and RPBE take r²SCAN's change. Whether the guest would dissolve or precipitate isn't tested.", "known_errors": "In our tests on 6 cases at interfaces, twice the area moved the lowest segregation energy by 0.04 eV on average (8% of the mean size, and at most 0.11 eV), and the change in the work of separation by 0.07 eV on average (8% of the mean size, and at most 0.18 eV). Harder searches on other potentials found a form over 0.05 eV lower, in the bulk or at the interface, in none of 20 random cases, and on the faces in 4 of 20. None of those tests had a compound wire or SiO2. ", "lab_check": "Too few measurements could be compared to pass or fail our segregation energies at interfaces. Against the only one, a loosely measured enthalpy at Al's interface with Al₂O₃, r²SCAN bound the guest too weakly, by 57% of the measured size.", "clean_interface": {"method": "r²SCAN", "surface_cells_of_wire_and_partner": [6, 15], "angle_between_their_shortest_lattice_vectors_deg": 0.0, "wire_strain_percent": 0, "partner_principal_strains_percent": [1.5, -2.4], "wire_thickness_A": 13.7, "partner_thickness_A": 9.4, "wire_atoms_in_a_full_layer": 24, "wire_atoms_added_at_the_interface": 0, "wires_outer_layers": [{"atoms": 24, "spacing_from_the_partners_first_layer_A": 2.4}], "pairs_across_the_interface": {"Co-N": {"shortest_A": 3.25}, "Co-Ti": {"shortest_A": 2.31, "within_3.43_A": {"pairs_per_nm2": 25.2, "mean_A": 2.88}}, "Si-N": {"shortest_A": 3.25}, "Si-Ti": {"shortest_A": 2.39, "within_3.25_A": {"pairs_per_nm2": 22.6, "mean_A": 2.79}}}, "work_of_separation_J_m2": 3.92, "work_of_parting_one_layer_within_the_wire_J_m2": 3.14, "doubts": ["Some of these results are doubtful; see the notes after them."], "found_by": "learned potentials' searches over translations and the number of the wire's formula units, with the lowest forms relaxed in r²SCAN. The orientation and termination were chosen, and the interface was kept sharp.", "notes_on_the_results": {"doubts": ["It has an electronic state 0.20 eV a cell below the one in which it was relaxed."]}}, "doubts": ["Some of these results are doubtful; see the notes after them."], "in_the_perfect_crystal": [{"form": "in place of Co", "r²SCAN": {"site_without_the_guest": {"neighbours": "7 Si at a mean 2.35 Å and 6 Co at a mean 2.70 Å", "Voronoi_volume_A3": 10.5}, "guest_to_neighbours_A": {"Si": [2.44, 2.48, 2.48, 2.48, 2.54, 2.55, 2.55], "Co": [2.55, 2.55, 2.55, 2.64, 2.64, 2.64]}, "guest_Voronoi_volume_A3": 11.4, "largest_move_of_the_host_A": 0.18, "guest_Bader_charge_e": 2.26, "guest_Hirshfeld_moment_muB": 0.0}, "PBEsol": {"guest_Hirshfeld_moment_muB": 0.0}, "RPBE": {"guest_Hirshfeld_moment_muB": 0.0}}], "at_the_interface": [{"form": "in place of Co, 1.7 Å from the plane (the roomiest site)", "such_places_per_nm2": 0.87, "r²SCAN": {"site_without_the_guest": {"neighbours": "6 Si at a mean 2.40 Å, 5 Co at a mean 2.75 Å and 3 Ti at a mean 3.26 Å", "Voronoi_volume_A3": 12.3}, "guest_to_neighbours_A": {"Co": [2.47, 2.57, 2.7, 2.87, 3.03], "Si": [2.51, 2.51, 2.54, 2.55, 2.69, 2.8], "Ti": [2.87, 3.14, 3.33]}, "guest_Voronoi_volume_A3": 13.7, "largest_move_of_the_host_A": 0.42, "guest_Bader_charge_e": 1.97, "guest_Hirshfeld_moment_muB": 0.0, "segregation_energy_eV": -1.3}, "PBEsol": {"guest_Hirshfeld_moment_muB": 0.0}, "RPBE": {"guest_Hirshfeld_moment_muB": 0.0}}, {"form": "in place of Co, 1.9 Å from the plane", "such_places_per_nm2": 0.87, "r²SCAN": {"site_without_the_guest": {"neighbours": "6 Si at a mean 2.37 Å, 5 Co at a mean 2.68 Å and 2 Ti at a mean 3.25 Å", "Voronoi_volume_A3": 11.7}, "guest_to_neighbours_A": {"Co": [2.38, 2.44, 2.77, 2.81, 2.93], "Si": [2.48, 2.49, 2.53, 2.55, 2.61, 2.63], "Ti": [2.89, 3.31]}, "guest_Voronoi_volume_A3": 13.0, "largest_move_of_the_host_A": 0.29, "guest_Bader_charge_e": 2.06, "guest_Hirshfeld_moment_muB": 0.0, "segregation_energy_eV": -0.94}}, {"form": "in place of Co, 1.8 Å from the plane", "such_places_per_nm2": 0.87, "r²SCAN": {"site_without_the_guest": {"neighbours": "6 Si at a mean 2.35 Å, 5 Co at a mean 2.74 Å and 3 Ti at a mean 3.34 Å", "Voronoi_volume_A3": 11.8}, "guest_to_neighbours_A": {"Si": [2.46, 2.51, 2.54, 2.59, 2.61, 2.68], "Co": [2.51, 2.61, 2.65, 2.82, 2.94], "Ti": [2.95, 3.11, 3.5]}, "guest_Voronoi_volume_A3": 13.4, "largest_move_of_the_host_A": 0.49, "guest_Bader_charge_e": 1.98, "guest_Hirshfeld_moment_muB": 0.0, "segregation_energy_eV": -0.59}}, {"form": "in place of Co, 1.0 Å from the plane", "such_places_per_nm2": 0.87, "r²SCAN": {"site_without_the_guest": {"neighbours": "5 Si at a mean 2.33 Å, 2 Ti at a mean 2.61 Å and 3 Co at a mean 2.64 Å", "Voronoi_volume_A3": 11.6}, "guest_to_neighbours_A": {"Si": [2.33, 2.48, 2.49, 2.56, 2.68], "Co": [2.43, 2.53, 2.59], "Ti": [2.52, 2.78, 2.93]}, "guest_Voronoi_volume_A3": 12.6, "largest_move_of_the_host_A": 0.28, "guest_Bader_charge_e": 1.4, "guest_Hirshfeld_moment_muB": 0.0, "segregation_energy_eV": -0.47}}, {"form": "in place of Co, 0.9 Å from the plane", "such_places_per_nm2": 0.87, "r²SCAN": {"site_without_the_guest": {"neighbours": "5 Si at a mean 2.38 Å, 2 Ti at a mean 2.49 Å and 3 Co at a mean 2.69 Å", "Voronoi_volume_A3": 11.7}, "guest_to_neighbours_A": {"Si": [2.34, 2.51, 2.52, 2.58, 2.74], "Co": [2.48, 2.51, 2.68], "Ti": [2.56, 2.65, 3.03]}, "guest_Voronoi_volume_A3": 12.8, "largest_move_of_the_host_A": 0.27, "guest_Bader_charge_e": 1.27, "guest_Hirshfeld_moment_muB": 0.0, "segregation_energy_eV": -0.43}}, {"form": "in place of Co, 0.9 Å from the plane", "such_places_per_nm2": 0.87, "r²SCAN": {"site_without_the_guest": {"neighbours": "5 Si at a mean 2.35 Å, 3 Ti at a mean 2.68 Å and 3 Co at a mean 2.72 Å", "Voronoi_volume_A3": 11.6}, "guest_to_neighbours_A": {"Si": [2.38, 2.46, 2.52, 2.53, 2.72], "Co": [2.48, 2.49, 2.64], "Ti": [2.57, 2.65, 2.99]}, "guest_Voronoi_volume_A3": 12.6, "largest_move_of_the_host_A": 0.27, "guest_Bader_charge_e": 1.29, "guest_Hirshfeld_moment_muB": 0.01, "segregation_energy_eV": -0.39}}, {"form": "in place of Co, 3.2 Å from the plane (the tightest site)", "such_places_per_nm2": 0.87, "r²SCAN": {"site_without_the_guest": {"neighbours": "7 Si at a mean 2.33 Å and 6 Co at a mean 2.68 Å", "Voronoi_volume_A3": 10.3}, "guest_to_neighbours_A": {"Si": [2.45, 2.46, 2.46, 2.46, 2.52, 2.53, 2.55], "Co": [2.51, 2.51, 2.57, 2.62, 2.65, 2.67]}, "guest_Voronoi_volume_A3": 11.2, "largest_move_of_the_host_A": 0.24, "guest_Bader_charge_e": 2.25, "guest_Hirshfeld_moment_muB": 0.0, "segregation_energy_eV": 0.13}}], "lowest_form": {"segregation_energy_eV": {"r²SCAN": -1.3, "PBEsol": -1.35, "RPBE": -1.24}, "agreement": "The methods agree on the sign. In r²SCAN, PBEsol and RPBE the interface binds the guest. They span 0.11 eV, or 8% of the largest."}, "cohesion": {"method": "The cell is parted between its two materials by 13 Å of vacuum, with a dipole correction, and relaxed. The change in the work of separation is the guest's energy on the faces less that in its lowest form at the interface (Rice and Wang's measure), so a positive one strengthens it and a negative one embrittles it. This is ideal brittle parting, with no plasticity, and it matters only as far as the guest gathers there. r²SCAN relaxed 4 forms on the faces, all but one from the potential. The two materials stay joined at the cell's second interface.", "lab_check": "This sort missed its lab check, of the sign of a guest's effect on adhesion. With the guest in the lowest form that counted on either face, r²SCAN (in some cases r²SCAN+rVV10) had the right sign in 12 of 13 cases where it lowers a measured adhesion, and in 6 of 11 where it raises one (3 of 11 before we found values on oxides' faces unsound, and stopped counting them). With the guest kept on the wire's face those were 9 of 13 and 9 of 11. Most of the measurements are loose, and a bare face can be far more reactive than a real one.", "doubts": ["Some of these results are doubtful; see the notes after them."], "with_the_guest_on_the_face_of_the_wire": {"form": "in place of Co, 0.2 Å beyond the outermost plane of the face of CoSi", "r²SCAN": {"site_without_the_guest": {"neighbours": "5 Si at a mean 2.31 Å and 3 Co at a mean 2.67 Å"}, "guest_off_that_site_A": 0.31, "guest_to_neighbours_A": {"Si": [2.42, 2.48, 2.54, 2.63, 2.69], "Co": [2.61, 2.74, 2.76]}, "largest_move_of_the_host_A": 0.2, "guest_Bader_charge_e": 1.66, "guest_Hirshfeld_moment_muB": 0.01, "change_in_work_function_eV": -0.11, "segregation_energy_eV": -1.34}, "PBEsol": {"guest_Hirshfeld_moment_muB": 0.0}, "RPBE": {"guest_Hirshfeld_moment_muB": 0.0}, "change_in_work_of_separation_eV_per_guest": {"r²SCAN": -0.04, "PBEsol": -0.19, "RPBE": 0.0}, "at_this_coverage": {"r²SCAN": {"J_m2": -0.01, "percent_of_the_clean_work": -0.1}}, "agreement": "In PBEsol it lowers the work of separation of the interface. In r²SCAN and RPBE the value is within 0.05 eV of zero. They span 0.19 eV, or 100% of the largest."}, "with_the_guest_on_the_face_of_the_other_material": {"form": "2.0 Å beyond the outermost plane of the face of TiN, with one Co site left empty on the other face", "r²SCAN": {"site_without_the_guest": {"neighbours": "5 Si at a mean 2.30 Å and 3 Co at a mean 2.67 Å"}, "guest_to_neighbours_A": {"Ti": [2.67, 2.69, 2.69], "N": [3.61, 3.61, 3.68]}, "largest_move_of_the_host_A": 0.17, "guest_Bader_charge_e": -0.62, "guest_Hirshfeld_moment_muB": 0.13, "change_in_work_function_eV": -0.09, "segregation_energy_eV": -0.78}, "PBEsol": {"guest_Hirshfeld_moment_muB": 0.04}, "RPBE": {"guest_Hirshfeld_moment_muB": 0.06}, "change_in_work_of_separation_eV_per_guest": {"r²SCAN": 0.51, "PBEsol": 0.34, "RPBE": 0.45}, "at_this_coverage": {"r²SCAN": {"J_m2": 0.07, "percent_of_the_clean_work": 1.8}}, "agreement": "The methods agree on the sign. In r²SCAN, PBEsol and RPBE it raises the work of this parting, which isn't the easiest. They span 0.17 eV, or 33% of the largest."}, "notes_on_the_results": {"doubts": ["In r²SCAN, PBEsol and RPBE, on the faces, the cell without the guest is magnetic, and the guest can change its moments.", "The clean CoSi parts more easily within itself, so this isn't where the joint would break, and its own atoms may also gain by staying on the other face."]}}, "structure": {"about": "The lowest form at the interface, relaxed in r²SCAN, in Å, from the guest outwards. The interface is normal to z.", "cell": [[8.764, 0.0, 0.0], [-4.382, 13.147, 0.0], [-0.73, 0.115, 23.059]], "atoms": "Al 0.00 0.00 0.00; Co -1.26 -2.06 0.52; Si -2.46 0.07 0.48; Si 2.44 0.05 0.60; Si -1.30 -1.36 -1.71; Si 0.97 2.34 0.29; Co -1.36 2.14 0.42; Si 0.03 0.83 -2.55; Co 2.05 0.90 -1.51; Si 0.98 -2.59 0.41; Ti 1.09 -0.93 2.49; Co -2.15 0.84 -1.71; Co 0.91 -1.28 -2.59; Ti -0.36 1.76 2.57; Ti -1.80 -0.86 2.66; Si 2.97 -1.38 -1.64; Si -1.27 3.00 -1.77; Co 3.20 -2.27 0.57; Co 3.27 2.20 0.42; N 1.07 0.88 3.72; Ti 2.49 1.78 2.59; Si -3.46 -2.20 -0.16; Si -3.47 2.21 -0.44; Co 0.93 3.06 -2.64; N -0.37 -1.74 3.75; N -1.85 0.93 3.70; Si 0.08 -3.54 -2.42; Co 0.03 4.29 -0.37; Ti -0.42 -3.47 2.54; Co 4.34 -0.07 -0.49; Co 2.18 -3.52 -1.54; Co -2.16 -3.51 -1.61; Si -2.14 0.00 -3.92; Ti -3.30 1.80 2.42; Si 2.24 0.00 -3.89; Co -3.45 -1.31 -2.57; Co 0.07 -4.55 -0.29; Co -1.25 -2.25 -3.83; Si 3.03 2.99 -1.80; Co -1.27 2.14 -3.92; Co 0.01 -0.03 -4.79; Ti 4.02 -0.82 2.50; N 2.55 -1.66 3.74; Si -2.31 4.26 0.29; Si 2.35 4.34 0.31; Ti -0.38 0.04 4.93; Si -2.08 -4.47 0.49; Ti 2.51 -3.40 2.66; N -0.37 3.52 3.66; Si -4.34 0.82 -2.56; Ti 1.04 4.48 2.47; N -3.31 -1.69 3.69; Si 0.88 -2.19 -4.69; Si 2.35 -4.67 0.52; Co -3.43 3.06 -2.67; Si 0.88 2.20 -4.76; Ti -3.32 -3.41 2.49; Co 3.11 -2.24 -3.79; Co 3.10 2.13 -3.89; Ti -1.79 4.47 2.61; Ti 2.54 0.05 4.90; Ti 1.05 -2.57 4.95; N 2.53 3.59 3.63; Ti 1.06 2.71 4.90; Si 0.07 5.20 -2.53; N 1.05 -4.33 3.71; Ti -1.86 2.67 4.85; Ti -1.87 -2.59 4.93; Co -2.16 5.23 -1.76; Ti -3.32 0.06 4.91; Co 2.19 5.28 -1.74; N -1.87 -4.29 3.74; N -3.30 3.56 3.60; N -4.76 0.93 3.65; Si -1.29 -5.75 -1.71; Co -4.37 4.31 -0.59; Si 4.44 -3.55 -2.43; Si -2.13 -4.37 -3.86; Si 2.26 -4.37 -3.86; Si -2.12 4.38 -3.97; N 1.07 -0.83 6.16; Co 0.96 -5.69 -2.57; Si 2.25 4.39 -3.95; Si -3.52 2.20 -4.78; Si -1.31 -1.36 -6.05; Co 4.46 -4.51 -0.30; N -0.40 1.80 6.12; Co -1.25 6.30 0.45; Co 4.38 -0.04 -4.77; Co 0.02 -4.42 -4.73; Co 0.02 4.34 -4.81; N -1.86 -0.84 6.18; Co -2.19 0.88 -6.06; Co 2.21 0.88 -6.06; Si 0.95 6.50 -0.11; Ti 1.05 -6.03 2.42; Si 3.11 -5.78 -1.69; Ti -1.86 -6.01 2.58; Ti 4.02 -2.57 4.92; N 2.54 1.81 6.12; N 3.98 -4.29 3.70; Si 3.07 -1.36 -6.06; Ti -4.77 4.42 2.38; Si 0.07 0.85 -6.92; Si -1.30 3.03 -6.15; N -0.40 -3.47 6.17; Co 0.95 -1.29 -6.92; Ti -0.40 -5.21 4.90; N -3.32 1.80 6.11; Ti -0.40 5.31 4.86; Si -4.31 5.22 -2.62; N 1.05 6.21 3.64; Co -2.18 -3.51 -5.99; Ti -4.76 2.70 4.82; Co 2.21 -3.51 -6.00; Si -3.45 6.48 -0.29; Si 5.25 -2.19 -4.68; N 4.00 -0.83 6.16; N -1.87 6.25 3.66; Ti 1.08 0.92 7.36; Si 3.08 3.02 -6.15; N 2.53 -3.46 6.18; Ti 2.52 -5.21 4.90; Ti 3.95 -5.99 2.49; N 1.06 4.45 6.11; Ti -0.41 -1.70 7.43; Ti -1.87 0.91 7.38; Co -1.25 6.53 -3.86; Si 0.08 -3.55 -6.84; Co 0.94 3.07 -7.01; N -1.87 4.44 6.10; Co 4.39 -4.42 -4.72; Co -4.38 4.34 -4.82; N -3.32 -3.46 6.19; Co -3.46 -1.30 -6.91; Ti -3.33 5.31 4.83; Ti 2.52 -1.72 7.39; Si 0.90 -6.56 -4.73; Ti -0.41 3.57 7.36; Co 5.32 -5.70 -2.57; Si -4.33 0.84 -6.94; Co -2.18 5.26 -6.09; Co 2.21 5.26 -6.08; Ti -3.31 -1.72 7.47; Co -3.45 3.08 -7.02; Si -1.29 -5.75 -6.08; Co -5.57 6.42 0.45; Ti 2.51 3.54 7.32; Co -1.23 -2.23 -8.15; Si -2.13 0.02 -8.27; N -0.40 0.05 8.59; N -4.78 6.20 3.64; Co -1.22 2.15 -8.27; Si 2.27 0.01 -8.36; Ti 1.06 -4.34 7.43; Si 0.07 5.20 -6.95; N 1.06 -6.09 6.13; Ti -3.30 3.54 7.36; Ti -1.88 -4.33 7.44; Ti -4.78 0.93 7.38; N -1.87 -6.08 6.14; Si 4.44 -3.56 -6.86; N -4.78 4.44 6.09; Si 3.09 -5.75 -6.09; N 2.52 0.09 8.57; Ti 5.43 -5.20 4.90; N 1.08 2.71 8.52; Co 0.95 -5.70 -6.94; Co 3.13 -2.23 -8.18; N 1.09 -2.54 8.63; Co 0.06 -0.03 -9.10; Co 3.14 2.14 -8.29; N -1.87 2.66 8.59; N -1.86 -2.58 8.69; N -3.32 0.04 8.64; Si 0.93 -2.19 -9.03; Co -5.64 6.55 -3.87; Si 0.93 2.20 -9.17; Ti 3.99 -4.33 7.44; Ti -6.23 5.31 4.83; N 3.98 -6.09 6.14; Si -2.12 -4.39 -8.19; Si 2.27 -4.37 -8.28; Si 5.27 -6.57 -4.72; Ti 1.07 6.18 7.37; Si -2.12 4.39 -8.38; Si -4.31 5.21 -6.96; Si 2.27 4.38 -8.38; Ti -0.37 1.86 9.62; Ti -1.88 6.18 7.38; Ti 1.07 -0.78 9.73; N 3.98 -2.61 8.65; N -0.40 5.26 8.54; Co 0.03 -4.40 -9.03; Si -3.51 2.22 -9.16; Ti -1.84 -0.81 9.87; N -0.41 -5.28 8.62; N -4.78 2.63 8.54; Co 0.03 4.35 -9.20; Co 4.37 -0.07 -9.19; Ti 2.52 1.88 9.78; Ti -0.34 -3.50 9.66; N 2.51 -5.23 8.63; Co 5.31 -5.71 -6.93; Ti -3.32 1.79 9.80; Ti 3.95 -0.81 9.71; Si -1.28 -1.36 -10.39; Co -1.24 6.53 -8.24; N -3.33 5.26 8.57; Si 5.25 -2.17 -9.00; Co -2.17 0.90 -10.38; Ti 2.50 -3.51 9.80; Ti -4.79 6.19 7.37; Ti 1.05 4.45 9.76; Ti -1.86 4.39 9.77; Co 2.23 0.90 -10.61; Ti -3.32 -3.46 9.90; Co -2.18 -3.47 -10.21; Co 4.38 -4.44 -9.07; Co -4.37 4.35 -9.24; Si -1.28 3.04 -10.70; Co 2.25 -3.44 -10.43; Si 0.93 -6.54 -9.11; Si -0.04 0.77 -11.23; Co 0.82 -1.38 -11.22; Si 3.12 -1.33 -10.92; N 5.44 -5.23 8.63; Ti -4.80 4.36 9.60; Si -0.11 -3.44 -11.07; Ti 1.02 -6.19 9.79; Co -3.30 -1.34 -11.21; Ti -1.87 -6.15 9.86; Si 3.11 3.15 -10.91; Co 0.87 3.03 -11.37; N -6.26 5.30 8.55; Co -5.61 6.53 -8.24; Co -2.12 5.35 -10.51; Si -1.26 -5.66 -10.49; Co 2.25 5.35 -10.50; Si -4.24 0.82 -11.31; Ti 3.98 -6.15 9.69; Co -3.41 3.13 -11.38; Si 5.29 -6.56 -9.10; Si 4.51 -3.44 -11.10; Si 0.11 5.33 -11.29; Si 3.14 -5.65 -10.71; Co 0.94 -5.47 -11.25; Si -4.28 5.45 -11.30; Co 5.40 -5.55 -11.24"}, "notes_on_the_results": {"doubts": ["r²SCAN gives CoSi moments here that are probably that functional's error, and which have moved its values at such interfaces by up to about 30%. So the other methods are the better guide.", "In r²SCAN, at the interface, the cell without the guest is magnetic, which may be an artefact."]}, "run_times": ["relaxations with the learned potential PET-MAD, which propose the guest's sites, 3 runs (128 to 249 atoms): 68 to 743 s each on 16 vCPUs (AMD EPYC).", "r²SCAN relaxation, 3 runs (128 atoms): 100 to 180 s each on 8 vCPUs (AMD EPYC).", "r²SCAN single point, with a search for lower electronic states, in the DFT code, 4 runs (128 to 249 atoms): 32 to 314 s each on one H200.", "r²SCAN single point, with a search for lower electronic states, in the DFT code (128 atoms): 689 s on 16 vCPUs (Intel Xeon).", "PBEsol stresses of the perfect crystal, for its lattice, in the DFT code (8 atoms): 11 s on 16 vCPUs (AMD EPYC).", "PBEsol single point, with a search for lower electronic states, in the DFT code (128 atoms): 392 s on 16 vCPUs (Intel Xeon).", "PBEsol single point, with a search for lower electronic states, in the DFT code, 3 runs (128 to 249 atoms): 21 to 77 s each on one H200.", "RPBE stresses of the perfect crystal, for its lattice, in the DFT code (8 atoms): 11 s on 16 vCPUs (AMD EPYC).", "RPBE single point, with a search for lower electronic states, in the DFT code (128 atoms): 209 s on 16 vCPUs (AMD EPYC).", "RPBE single point, with a search for lower electronic states, in the DFT code, 5 runs (128 to 249 atoms): 24 to 93 s each on one H100.", "r²SCAN relaxation, 2 runs (249 atoms): 16 to 61 s each on one H200.", "r²SCAN relaxation, 8 runs (249 atoms): 254 to 1,492 s each on 16 vCPUs (AMD EPYC, Intel Xeon).", "r²SCAN relaxation, 7 runs (249 to 432 atoms): 16 to 66 s each on one H100.", "r²SCAN single point, with a search for lower electronic states, in the DFT code, 13 runs (128 to 432 atoms): 38 to 260 s each on one H100.", "PBEsol single point, with a search for lower electronic states, in the DFT code, 4 runs (249 atoms): 31 to 87 s each on one H100.", "RPBE single point, with a search for lower electronic states, in the DFT code, 2 runs (249 atoms): 40 to 80 s each on one H200."]}